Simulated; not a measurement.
{"what": "The passage of one Ni atom through monolayer 1H-MoS₂ with one Mo vacancy.", "series": ["Metals through monolayer 1H-MoS₂ with one Mo vacancy (the metal changes)", "Ni through openings in monolayer 1H-MoS₂ (the opening changes)", "Ni through sheets with one metal vacancy (the sheet changes)"], "method": "Plane-wave PAW DFT in our DFT code, with a smooth cutoff about 480 eV, Gaussian smearing of 0.01 eV, a dipole correction and a search for lower electronic states at each minimum and top. Structures, and every value that names no other method, are from r²SCAN+rVV10 on Γ alone, at its own lattice constant. The values of HSE06+rVV10, rev-vdW-DF2, RPBE are single points at those structures, and not their own minima or saddles. HSE06's rVV10 has our DFT code's own fitted damping. RPBE has no dispersion. Each value under energies includes the change that r²SCAN+rVV10 gave on a Γ-centred 3×3 k-mesh. The periodic cell is neutral, with one guest, and the sheet free-standing, with no substrate, metal film or field. Energies are static, with no zero-point or thermal terms, and with collinear spin and no spin–orbit coupling.", "search": "The learned potential PET-MAD-S 1.6 proposed the structures: it dropped the atom on up to ten spots of each face (or of one, where they're alike) and put it at 16 random places in the sheet, all within 2.4 Å of the defect's middle, and relaxed 1 way through, of which 1 had its minima relaxed in DFT. The minima and tops given here were then relaxed in r²SCAN+rVV10, with every atom free and the cell fixed, the tops by a climbing elastic band. The atom was also dropped into the widest channel, and straight over the potential's best landing, in r²SCAN+rVV10 itself. The path is the lowest over all those hops, which may be joined through copies by symmetry. Hops that looked far lower than the highest weren't climbed. No path was tried on which the atom stays behind in place of one of the sheet's, so a lower route may exist.", "lab_check": "The barriers are unchecked, as we found no measured one for a metal's passage through a known opening. Against related measurements, mostly on supported sheets or bulk crystals, r²SCAN+rVV10 missed two of our marks. Taking a top under the free atom's energy plus 0.3 eV as passable, it gave 4 of 5 reported outcomes (3 of them inferred with DFT's help), but not the only one that was blocked, Au at bilayer silica. For K on graphene it gave a binding 46% (0.46 eV) stronger, and a height just over 7% lower, than those on graphite, against marks of 25% and 7%. It met our marks on 6 bond lengths in graphene's holes (1.2% off on average; 4 are EXAFS fits of N-doped carbon powders) and on adatoms' sites and magnetism (5 of 6 right, but not Co's site).", "known_errors": "The search can miss a lower path or minimum. A second one, with other random starts and twice the effort, moved 5 of 58 random cases' barriers by over 0.1 eV: one down by 0.4 eV (53%), and four up by 8 to 14%. Another learned potential led DFT to a barrier over 0.1 eV lower in 2 of 27 (by 4 to 5%), and to such a deeper minimum in 1 of 28 (by 7% of its binding). Cells about twice as large moved 10 barriers by 0.05 eV on average (1.5% of their mean, but 45% of the smallest), and their binding energies by up to 7%, though the cases that depend most on the k-mesh weren't among them. In 4 cases VASP, on the same structures, differed by up to 0.02 eV in the barrier (at most 8%) and up to 0.13 eV in the binding energy (29% of that one).", "definitions": "A minimum counts if the guest has pulled none of the sheet's atoms from its place and lies within 3.2 Å of the defect's axis, or else only where no other was found. A landing is the lowest such one that an atom dropped from that side relaxed into, which can lie within the sheet, or at which the proposed paths stopped at over 2.1 Å from the middle on that side, if the way from there has the same top. A barrier is the path's top over that landing, so it leaves out the energy to get away again afterwards. The binding energy is the free atom's and the empty sheet's, less that of the deepest minimum that counts, which needn't lie on the path. A height is over the sheet's middle plane, as that lies about the atom. The solid metal is fcc Ni.", "empty_sheet": {"cell": "Mo26S54", "unstrained_lattice_constant_A": 3.172, "faces_are_alike": true, "widest_straight_channel_radius_to_the_nuclei_A": 1.92, "cell_moment_muB": {"r²SCAN+rVV10": 0.0, "HSE06+rVV10": 0.0, "rev-vdW-DF2": 0.0, "RPBE": 0.0}, "highest_filled_and_lowest_empty_level_from_the_upper_vacuum_eV": {"r²SCAN+rVV10": [-5.96, -5.46], "HSE06+rVV10": [-6.27, -5.38]}, "about": "This is the lowest form that was found from starts near the plain cut. One whose atoms have hopped to other sites could be lower.", "largest_move_as_the_opening_relaxed_A": 0.09}, "free_atom_moment_muB": {"r²SCAN+rVV10": 2.0, "HSE06+rVV10": 2.0, "rev-vdW-DF2": 2.0, "RPBE": 2.0}, "outcome": "In r²SCAN+rVV10 the opening holds the atom 4.5 eV more tightly than the perfect sheet does, so getting away costs more than passing.", "energies": {"barrier_from_above_eV": {"r²SCAN+rVV10": 0.14, "HSE06+rVV10": 0.1, "rev-vdW-DF2": 0.13, "RPBE": 0.12}, "binding_energy_eV": {"r²SCAN+rVV10": 7.73, "HSE06+rVV10": 7.2, "rev-vdW-DF2": 7.44, "RPBE": 6.53}, "top_over_the_free_atom_eV": {"r²SCAN+rVV10": -7.59, "HSE06+rVV10": -7.1, "rev-vdW-DF2": -7.31, "RPBE": -6.41}, "deepest_minimum_over_the_solid_metal_eV": {"r²SCAN+rVV10": -2.88}, "top_over_the_solid_metal_eV": {"r²SCAN+rVV10": -2.74}, "deepest_minimum_over_an_adatom_on_the_perfect_sheet_eV": {"r²SCAN+rVV10": -4.46, "HSE06+rVV10": -4.89, "rev-vdW-DF2": -4.01, "RPBE": -3.88}, "top_over_an_adatom_on_the_perfect_sheet_eV": {"r²SCAN+rVV10": -4.32, "HSE06+rVV10": -4.79, "rev-vdW-DF2": -3.89, "RPBE": -3.76}}, "agreement": {"barrier_from_above": "The 4 functionals span 0.04 eV (29% of r²SCAN+rVV10's value), and agree on the sign.", "binding_energy": "The 4 functionals span 1.20 eV (16% of r²SCAN+rVV10's value), and agree on the sign.", "top_over_the_free_atom": "The 4 functionals span 1.18 eV (16% of r²SCAN+rVV10's value), and agree on the sign."}, "landing_from_above": {"height_A": 0.22, "nearest_neighbours_A": {"S": [2.2, 2.2, 2.22, 2.22, 2.39], "Mo": [2.78, 2.78]}, "guest_hirshfeld_moment_muB": 0.0, "guest_bader_charge_e": 0.59, "largest_move_of_a_sheet_atom_A": 0.41, "cell_moment_muB": {"r²SCAN+rVV10": 0.0, "HSE06+rVV10": 0.0, "rev-vdW-DF2": 0.0, "RPBE": 0.0}, "highest_filled_and_lowest_empty_level_from_the_upper_vacuum_eV": {"r²SCAN+rVV10": [-5.73, -5.14], "HSE06+rVV10": [-6.07, -4.95]}}, "top_of_the_path": {"height_A": -0.0, "nearest_neighbours_A": {"S": [2.21, 2.21, 2.21, 2.21], "Mo": [2.75, 2.75]}, "guest_hirshfeld_moment_muB": 0.0, "guest_bader_charge_e": 0.59, "largest_move_of_a_sheet_atom_A": 0.11, "cell_moment_muB": {"r²SCAN+rVV10": 0.0, "HSE06+rVV10": 0.0, "rev-vdW-DF2": 0.0, "RPBE": 0.0}, "highest_filled_and_lowest_empty_level_from_the_upper_vacuum_eV": {"r²SCAN+rVV10": [-5.74, -5.19], "HSE06+rVV10": [-6.09, -5.08]}, "energy_of_bending_the_sheet_alone_eV": 0.33}, "path": {"about": "From above to below, in r²SCAN+rVV10, without the finer mesh. Energies count from the landing from above, and the images' include the smearing's entropy.", "steps": [{"minimum_eV": 0.0, "height_A": 0.22, "nearest_neighbours_A": {"S": [2.2, 2.2, 2.22, 2.22, 2.39], "Mo": [2.78, 2.78]}}, {"hop": "climbed", "top_eV": 0.14, "images_height_A": [0.22, 0.14, -0.0, -0.13, -0.22], "images_eV": [0.0, 0.07, 0.14, 0.07, 0.0], "images_cell_moment_muB": [0.0, 0.0, 0.0, 0.0, 0.0]}, {"minimum_eV": 0.0, "height_A": -0.22, "nearest_neighbours_A": {"S": [2.2, 2.2, 2.22, 2.22, 2.39], "Mo": [2.78, 2.78]}}], "crosses_this_far_from_the_axis_A": 0.6}, "structures": {"about": "Cartesian positions in Å, from r²SCAN+rVV10, of the guest and of 24 of the sheet's atoms about its way.", "cell": [[14.276, 8.242, 0.0], [-14.276, 8.242, 0.0], [0.0, 0.0, 17.0]], "empty": ["Mo 3.17 -0.05 0.00", "S 4.79 -0.93 1.55", "S 4.79 -0.93 -1.55", "S -3.13 1.81 1.54", "S -3.13 1.81 -1.54", "S 1.66 -0.96 1.57", "S 1.66 -0.96 -1.57", "Mo -1.54 2.77 0.00", "S 0.00 1.92 1.57", "S 0.00 1.92 -1.57", "Mo 1.54 2.77 0.00", "S 3.13 1.81 1.55", "S 3.13 1.81 -1.55", "S 1.59 4.61 1.55", "S 1.59 4.61 -1.55", "Mo -1.63 -2.72 0.00", "S 0.00 -3.61 1.55", "S 0.00 -3.61 -1.55", "Mo 1.63 -2.72 0.00", "S 3.20 -3.68 1.55", "S 3.20 -3.68 -1.55", "Mo -3.17 -0.05 0.00", "S -1.66 -0.96 1.57", "S -1.66 -0.96 -1.57"], "landing_from_above": ["Ni 0.46 0.27 0.26", "Mo 3.22 -0.03 0.10", "S 4.82 -0.94 1.62", "S 4.75 -0.91 -1.52", "S -3.18 1.78 1.50", "S -3.16 1.87 -1.60", "S 1.66 -0.95 1.65", "S 1.50 -0.86 -1.35", "Mo -1.62 2.79 0.03", "S 0.01 1.91 1.65", "S 0.00 1.73 -1.35", "Mo 1.59 2.80 0.10", "S 3.20 1.85 1.63", "S 3.15 1.82 -1.47", "S 1.60 4.64 1.62", "S 1.59 4.57 -1.52", "Mo -1.61 -2.75 -0.15", "S -0.05 -3.64 1.50", "S 0.04 -3.67 -1.60", "Mo 1.60 -2.80 0.03", "S 3.19 -3.68 1.59", "S 3.19 -3.65 -1.54", "Mo -3.19 -0.02 -0.15", "S -1.42 -0.82 1.26", "S -1.77 -1.02 -1.79"], "top_of_the_path": ["Ni 0.50 0.29 0.00", "Mo 3.23 -0.03 0.00", "S 4.79 -0.93 1.57", "S 4.79 -0.93 -1.57", "S -3.17 1.82 1.55", "S -3.17 1.82 -1.55", "S 1.59 -0.90 1.51", "S 1.59 -0.90 -1.51", "Mo -1.62 2.78 0.00", "S 0.02 1.82 1.51", "S 0.02 1.82 -1.51", "Mo 1.59 2.81 0.00", "S 3.18 1.84 1.55", "S 3.18 1.84 -1.55", "S 1.59 4.61 1.57", "S 1.59 4.61 -1.57", "Mo -1.62 -2.75 0.00", "S -0.01 -3.66 1.55", "S -0.01 -3.66 -1.55", "Mo 1.59 -2.79 0.00", "S 3.19 -3.66 1.56", "S 3.19 -3.66 -1.56", "Mo -3.19 -0.02 0.00", "S -1.62 -0.94 1.55", "S -1.62 -0.94 -1.55"]}, "run_times": ["relaxation with r²SCAN+rVV10 in our DFT code (3 atoms): 6 s on 8 vCPUs (AMD EPYC).", "starting structures, relaxed by the learned potential PET-MAD-S 1.6 (80 atoms): 63 s on 4 vCPUs (AMD EPYC).", "r²SCAN+rVV10 relaxations in our DFT code, with searches for lower electronic states, 27 runs (80 to 81 atoms): 99 to 1,070 s each on 16 vCPUs (AMD EPYC, Intel Xeon).", "a search for resting places and paths, by the learned potential PET-MAD-S 1.6 (81 atoms): 196 s on 8 vCPUs (AMD EPYC).", "r²SCAN+rVV10 climbing elastic band in our DFT code, with a search for lower electronic states at its top (81 atoms): 666 s on 16 vCPUs (AMD EPYC).", "single points in our DFT code, with searches for lower electronic states, by r²SCAN+rVV10, rev-vdW-DF2, RPBE, 4 runs (1 to 81 atoms): 107 to 1,073 s each on 16 vCPUs (AMD EPYC, Intel Xeon).", "HSE06+rVV10 single point in our DFT code, started from r²SCAN+rVV10's, with searches for lower electronic states, 4 runs (1 to 81 atoms): 30 to 70 s each on one H200.", "single points in our DFT code, with searches for lower electronic states, by r²SCAN+rVV10 (80 atoms): 467 s on 16 vCPUs (AMD EPYC).", "r²SCAN+rVV10 relaxation of the solid metal in our DFT code (1 atoms): 8 s on 8 vCPUs (AMD EPYC)."]}